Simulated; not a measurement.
{"material": "amorphous Hf₀.₆Ca₀.₄O₁.₃₇N₀.₁₅ on 4H-SiC", "family": "amorphous insulators on GaN and silicon carbide", "design": {"channel": "4H-SiC", "host": "Hf", "guest": "Ca", "share": 0.4, "nitrogen": 0.1}, "what": "one periodic stack of amorphous Hf₀.₆Ca₀.₄O₁.₃₇N₀.₁₅ and 4H-SiC(0001), with two interfaces", "formula": "Ca16Hf24C120H24N8O64Si120", "method": "Quenched from the melt with the learned potential PET-MAD, and partly relaxed in r²SCAN with the channel's inner planes held. The barriers use this stack's line-up, HSE06 edges for the channel, and dielectric-dependent PBE0 edges for the vibrating glass. The channel is two mirrored halves, whose backs are capped with hydrogen and face each other across a gap.", "check_against_measurements": {"summary": "Barriers for holes were compared with 18 photoemission values from three groups, mostly of simple oxides on GaN. A change of insulator within one group's values was 0.63 eV off, against 1.03 eV for predicting no change, but among the metal oxides alone it was hardly better than predicting no change. Barriers for electrons failed the same check (1.6 eV off, no better than no change), and oxynitrides, the interface's own dipole and the other properties are unchecked.", "properties": {"barrier for holes": {"bar": "missed, with an error in a change of 0.63 eV, where 0.5 was allowed and predicting no change gives 1.03", "least_change_taken_as_resolved": "0.65 eV"}}, "failed": {"barrier for electrons": "an error in a change of 1.63 eV, against a bar of 0.50 and 1.60 for predicting no change"}}, "known_limit": "Against 12 measured cases on GaN and SiC, ten of this method's conduction edges were within about 0.8 eV, as often high as low. MgO's was about 3 eV too low, and that of an oxide of Al and Ti 1.5 eV too high. So a change in the barrier for electrons between insulators was no better than predicting none.", "caveats": ["By our own rule, a cell is partly crystallised if its cations' strongest Bragg peak is over half a perfect crystal's. Glassy ones have 0.15 to 0.4 of it, and some lie between.", "The hybrid's gaps of these glasses can miss those of real films by about 2 eV either way. Silica's is 9.9 eV against a measured 8.9 (Afanas'ev and Stesmans, 2000), and MgO's barriers on GaN are 2.3 eV for holes and 0.1 for electrons, against a measured 1.2 and 2.8 (Supardan and colleagues, 2019)."], "against_photoemission": "This very pair wasn't compared. In the check's HfO₂ on 4H-SiC, the insulator's conduction edge over the channel's valence edge is 0.23 eV above one group's measured value, and the barrier for holes is 0.57 eV above one group's measured value. Nitrogen moves the valence edge, and this design may miss by another amount.", "quench_ps": 13.8, "partly_crystallised": false, "strongest_bragg_peak_of_the_cations": 0.266, "barriers_ev": {"electrons": 0.587, "holes": 1.511}, "r2scan_gap_at_one_k_point_ev": 2.127, "largest_force_left_ev_angstrom": 0.149, "structure_from_learned_potential": {"lattice_angstrom": [[9.228, 5.328, 0.0], [-9.228, 5.328, 0.0], [0.0, 0.0, 46.711]], "sites_fractional": [["Si", 0.9993, 0.4976, 0.5853], ["Si", 0.1691, 0.8374, 0.5844], ["Si", 0.0072, 0.0021, 0.5872], ["Si", 0.1726, 0.3401, 0.5885], ["Si", 0.3291, 0.667, 0.5866], ["Si", 0.3379, 0.1699, 0.5861], ["Si", 0.5033, 0.5002, 0.5875], ["Si", 0.671, 0.833, 0.5865], ["Si", 0.5052, 0.0046, 0.5863], ["Si", 0.668, 0.3328, 0.5872], ["Si", 0.8408, 0.6678, 0.5864], ["Si", 0.8361, 0.1679, 0.5866], ["C", 0.1648, 0.6676, 0.5722], ["C", 0.3379, 0.0031, 0.5729], ["C", 0.1707, 0.1711, 0.5741], ["C", 0.3372, 0.5031, 0.5738], ["C", 0.5026, 0.8346, 0.5739], ["C", 0.5033, 0.3346, 0.5731], ["C", 0.6708, 0.6667, 0.574], ["C", 0.8377, 0.001, 0.5741], ["C", 0.6706, 0.1691, 0.573], ["C", 0.8325, 0.4983, 0.573], ["C", 0.0023, 0.8362, 0.5721], ["C", 0.0035, 0.3329, 0.5734], ["Si", 0.1662, 0.6666, 0.5323], ["Si", 0.3343, 0.0007, 0.5325], ["Si", 0.1673, 0.1678, 0.5332], ["Si", 0.3338, 0.5002, 0.5332], ["Si", 0.5004, 0.8334, 0.533], ["Si", 0.5006, 0.3336, 0.5328], ["Si", 0.6671, 0.6665, 0.5331], ["Si", 0.8342, 0.0001, 0.5331], ["Si", 0.6674, 0.1674, 0.5327], ["Si", 0.8327, 0.4994, 0.5327], ["Si", 1.0, 0.8338, 0.5323], ["Si", 0.0008, 0.333, 0.5329], ["C", 0.1667, 0.5, 0.5194], ["C", 0.3333, 0.8333, 0.5194], ["C", 0.1667, 1.0, 0.5194], ["C", 0.3333, 0.3333, 0.5194], ["C", 0.5, 0.6667, 0.5194], ["C", 0.5, 0.1667, 0.5194], ["C", 0.6667, 0.5, 0.5194], ["C", 0.8333, 0.8333, 0.5194], ["C", 0.6667, 1.0, 0.5194], ["C", 0.8333, 0.3333, 0.5194], ["C", 0.0, 0.6667, 0.5194], ["C", 0.0, 0.1667, 0.5194], ["Si", 0.1667, 0.5, 0.4789], ["Si", 0.3333, 0.8333, 0.4789], ["Si", 0.1667, 1.0, 0.4789], ["Si", 0.3333, 0.3333, 0.4789], ["Si", 0.5, 0.6667, 0.4789], ["Si", 0.5, 0.1667, 0.4789], ["Si", 0.6667, 0.5, 0.4789], ["Si", 0.8333, 0.8333, 0.4789], ["Si", 0.6667, 1.0, 0.4789], ["Si", 0.8333, 0.3333, 0.4789], ["Si", 0.0, 0.6667, 0.4789], ["Si", 0.0, 0.1667, 0.4789], ["C", 0.1667, 0.6667, 0.4654], ["C", 0.3333, 0.0, 0.4654], ["C", 0.1667, 0.1667, 0.4654], ["C", 0.3333, 0.5, 0.4654], ["C", 0.5, 0.8333, 0.4654], ["C", 0.5, 0.3333, 0.4654], ["C", 0.6667, 0.6667, 0.4654], ["C", 0.8333, 0.0, 0.4654], ["C", 0.6667, 0.1667, 0.4654], ["C", 0.8333, 0.5, 0.4654], ["C", 0.0, 0.8333, 0.4654], ["C", 0.0, 0.3333, 0.4654], ["Si", 0.1667, 0.6667, 0.425], ["Si", 0.3333, 0.0, 0.425], ["Si", 0.1667, 0.1667, 0.425], ["Si", 0.3333, 0.5, 0.425], ["Si", 0.5, 0.8333, 0.425], ["Si", 0.5, 0.3333, 0.425], ["Si", 0.6667, 0.6667, 0.425], ["Si", 0.8333, 0.0, 0.425], ["Si", 0.6667, 0.1667, 0.425], ["Si", 0.8333, 0.5, 0.425], ["Si", 0.0, 0.8333, 0.425], ["Si", 0.0, 0.3333, 0.425], ["C", 1.0, 0.5, 0.4116], ["C", 0.1667, 0.8333, 0.4116], ["C", 0.0, 0.0, 0.4116], ["C", 0.1667, 0.3333, 0.4116], ["C", 0.3333, 0.6667, 0.4116], ["C", 0.3333, 0.1667, 0.4116], ["C", 0.5, 0.5, 0.4116], ["C", 0.6667, 0.8333, 0.4116], ["C", 0.5, 1.0, 0.4116], ["C", 0.6667, 0.3333, 0.4116], ["C", 0.8333, 0.6667, 0.4116], ["C", 0.8333, 0.1667, 0.4116], ["Si", 1.0, 0.5, 0.3711], ["Si", 0.1667, 0.8333, 0.3711], ["Si", 0.0, 0.0, 0.3711], ["Si", 0.1667, 0.3333, 0.3711], ["Si", 0.3333, 0.6667, 0.3711], ["Si", 0.3333, 0.1667, 0.3711], ["Si", 0.5, 0.5, 0.3711], ["Si", 0.6667, 0.8333, 0.3711], ["Si", 0.5, 1.0, 0.3711], ["Si", 0.6667, 0.3333, 0.3711], ["Si", 0.8333, 0.6667, 0.3711], ["Si", 0.8333, 0.1667, 0.3711], ["C", 0.1667, 0.6667, 0.3576], ["C", 0.3333, 0.0, 0.3576], ["C", 0.1667, 0.1667, 0.3576], ["C", 0.3333, 0.5, 0.3576], ["C", 0.5, 0.8333, 0.3576], ["C", 0.5, 0.3333, 0.3576], ["C", 0.6667, 0.6667, 0.3576], ["C", 0.8333, 0.0, 0.3576], ["C", 0.6667, 0.1667, 0.3576], ["C", 0.8333, 0.5, 0.3576], ["C", 0.0, 0.8333, 0.3576], ["C", 0.0, 0.3333, 0.3576], ["H", 0.1667, 0.6667, 0.3347], ["H", 0.3333, 0.0, 0.3347], ["H", 0.1667, 0.1667, 0.3347], ["H", 0.3333, 0.5, 0.3347], ["H", 0.5, 0.8333, 0.3347], ["H", 0.5, 0.3333, 0.3347], ["H", 0.6667, 0.6667, 0.3347], ["H", 0.8333, 0.0, 0.3347], ["H", 0.6667, 0.1667, 0.3347], ["H", 0.8333, 0.5, 0.3347], ["H", 0.0, 0.8333, 0.3347], ["H", 0.0, 0.3333, 0.3347], ["Si", 0.0027, 0.507, 0.9992], ["Si", 0.1678, 0.8397, 0.9984], ["Si", 0.0002, 0.0008, 0.0], ["Si", 0.1645, 0.3328, 0.9999], ["Si", 0.3376, 0.6645, 0.9992], ["Si", 0.3327, 0.1696, 0.9993], ["Si", 0.4945, 0.4972, 0.9997], ["Si", 0.6664, 0.8358, 0.008], ["Si", 0.4962, 0.0065, 0.9993], ["Si", 0.6651, 0.3418, 0.9983], ["Si", 0.8323, 0.6689, 0.9994], ["Si", 0.8294, 0.1693, 0.9978], ["C", 0.1709, 0.6711, 0.0125], ["C", 0.3316, 0.0033, 0.0138], ["C", 0.1653, 0.1676, 0.0135], ["C", 0.3317, 0.4984, 0.0139], ["C", 0.4996, 0.8374, 0.013], ["C", 0.499, 0.3357, 0.0134], ["C", 0.6636, 0.6661, 0.0131], ["C", 0.8331, 0.0044, 0.0132], ["C", 0.6657, 0.1721, 0.012], ["C", 0.834, 0.5039, 0.013], ["C", 0.9979, 0.8334, 0.0131], ["C", 0.9973, 0.3346, 0.0121], ["Si", 0.1672, 0.6674, 0.0532], ["Si", 0.3329, 0.0008, 0.0537], ["Si", 0.1671, 0.1668, 0.0537], ["Si", 0.3324, 0.499, 0.054], ["Si", 0.4989, 0.8342, 0.0545], ["Si", 0.4995, 0.3331, 0.0537], ["Si", 0.6661, 0.6655, 0.0546], ["Si", 0.834, 0.0018, 0.0545], ["Si", 0.6667, 0.1686, 0.0531], ["Si", 0.8339, 0.5007, 0.0535], ["Si", 0.0004, 0.8331, 0.0536], ["Si", 0.9993, 0.3338, 0.0532], ["C", 0.1667, 0.5, 0.0673], ["C", 0.3333, 0.8333, 0.0673], ["C", 0.1667, 1.0, 0.0673], ["C", 0.3333, 0.3333, 0.0673], ["C", 0.5, 0.6667, 0.0673], ["C", 0.5, 0.1667, 0.0673], ["C", 0.6667, 0.5, 0.0673], ["C", 0.8333, 0.8333, 0.0673], ["C", 0.6667, 1.0, 0.0673], ["C", 0.8333, 0.3333, 0.0673], ["C", 0.0, 0.6667, 0.0673], ["C", 0.0, 0.1667, 0.0673], ["Si", 0.1667, 0.5, 0.1078], ["Si", 0.3333, 0.8333, 0.1078], ["Si", 0.1667, 1.0, 0.1078], ["Si", 0.3333, 0.3333, 0.1078], ["Si", 0.5, 0.6667, 0.1078], ["Si", 0.5, 0.1667, 0.1078], ["Si", 0.6667, 0.5, 0.1078], ["Si", 0.8333, 0.8333, 0.1078], ["Si", 0.6667, 1.0, 0.1078], ["Si", 0.8333, 0.3333, 0.1078], ["Si", 0.0, 0.6667, 0.1078], ["Si", 0.0, 0.1667, 0.1078], ["C", 0.1667, 0.6667, 0.1213], ["C", 0.3333, 0.0, 0.1213], ["C", 0.1667, 0.1667, 0.1213], ["C", 0.3333, 0.5, 0.1213], ["C", 0.5, 0.8333, 0.1213], ["C", 0.5, 0.3333, 0.1213], ["C", 0.6667, 0.6667, 0.1213], ["C", 0.8333, 0.0, 0.1213], ["C", 0.6667, 0.1667, 0.1213], ["C", 0.8333, 0.5, 0.1213], ["C", 0.0, 0.8333, 0.1213], ["C", 0.0, 0.3333, 0.1213], ["Si", 0.1667, 0.6667, 0.1617], ["Si", 0.3333, 0.0, 0.1617], ["Si", 0.1667, 0.1667, 0.1617], ["Si", 0.3333, 0.5, 0.1617], ["Si", 0.5, 0.8333, 0.1617], ["Si", 0.5, 0.3333, 0.1617], ["Si", 0.6667, 0.6667, 0.1617], ["Si", 0.8333, 0.0, 0.1617], ["Si", 0.6667, 0.1667, 0.1617], ["Si", 0.8333, 0.5, 0.1617], ["Si", 0.0, 0.8333, 0.1617], ["Si", 0.0, 0.3333, 0.1617], ["C", 1.0, 0.5, 0.1751], ["C", 0.1667, 0.8333, 0.1751], ["C", 0.0, 0.0, 0.1751], ["C", 0.1667, 0.3333, 0.1751], ["C", 0.3333, 0.6667, 0.1751], ["C", 0.3333, 0.1667, 0.1751], ["C", 0.5, 0.5, 0.1751], ["C", 0.6667, 0.8333, 0.1751], ["C", 0.5, 1.0, 0.1751], ["C", 0.6667, 0.3333, 0.1751], ["C", 0.8333, 0.6667, 0.1751], ["C", 0.8333, 0.1667, 0.1751], ["Si", 1.0, 0.5, 0.2156], ["Si", 0.1667, 0.8333, 0.2156], ["Si", 0.0, 0.0, 0.2156], ["Si", 0.1667, 0.3333, 0.2156], ["Si", 0.3333, 0.6667, 0.2156], ["Si", 0.3333, 0.1667, 0.2156], ["Si", 0.5, 0.5, 0.2156], ["Si", 0.6667, 0.8333, 0.2156], ["Si", 0.5, 1.0, 0.2156], ["Si", 0.6667, 0.3333, 0.2156], ["Si", 0.8333, 0.6667, 0.2156], ["Si", 0.8333, 0.1667, 0.2156], ["C", 0.1667, 0.6667, 0.2291], ["C", 0.3333, 0.0, 0.2291], ["C", 0.1667, 0.1667, 0.2291], ["C", 0.3333, 0.5, 0.2291], ["C", 0.5, 0.8333, 0.2291], ["C", 0.5, 0.3333, 0.2291], ["C", 0.6667, 0.6667, 0.2291], ["C", 0.8333, 0.0, 0.2291], ["C", 0.6667, 0.1667, 0.2291], ["C", 0.8333, 0.5, 0.2291], ["C", 0.0, 0.8333, 0.2291], ["C", 0.0, 0.3333, 0.2291], ["H", 0.1667, 0.6667, 0.252], ["H", 0.3333, 0.0, 0.252], ["H", 0.1667, 0.1667, 0.252], ["H", 0.3333, 0.5, 0.252], ["H", 0.5, 0.8333, 0.252], ["H", 0.5, 0.3333, 0.252], ["H", 0.6667, 0.6667, 0.252], ["H", 0.8333, 0.0, 0.252], ["H", 0.6667, 0.1667, 0.252], ["H", 0.8333, 0.5, 0.252], ["H", 0.0, 0.8333, 0.252], ["H", 0.0, 0.3333, 0.252], ["O", 0.8616, 0.4535, 0.7244], ["Hf", 0.3116, 0.4658, 0.9351], ["O", 0.4929, 0.4946, 0.9645], ["O", 0.1796, 0.3433, 0.684], ["O", 0.5206, 0.1411, 0.7866], ["Hf", 0.6278, 0.2777, 0.8812], ["O", 0.7817, 0.8376, 0.7018], ["O", 0.9894, 0.9984, 0.966], ["O", 0.6347, 0.2895, 0.6789], ["Hf", 0.3073, 0.3852, 0.7765], ["O", 0.6016, 0.1481, 0.8442], ["O", 0.9044, 0.6585, 0.6756], ["Hf", 0.4994, 0.8226, 0.642], ["O", 0.1902, 0.8454, 0.6729], ["Ca", 0.0759, 0.4193, 0.8789], ["N", 0.5119, 0.1269, 0.9074], ["N", 0.3937, 0.5838, 0.7949], ["Ca", 0.0418, 0.3691, 0.7208], ["Ca", 0.0034, 0.1489, 0.9343], ["O", 0.0349, 0.0011, 0.676], ["O", 0.3619, 0.7675, 0.8367], ["O", 0.3366, 0.2307, 0.7933], ["Hf", 0.0109, 0.6412, 0.7096], ["O", 0.8484, 0.203, 0.6819], ["Ca", 0.3695, 0.852, 0.7015], ["O", 0.6065, 0.6829, 0.8498], ["O", 0.5116, 0.8171, 0.7398], ["Hf", 0.2102, 0.692, 0.9442], ["O", 0.4987, 0.3164, 0.7335], ["Hf", 0.0888, 0.4289, 0.8147], ["O", 0.1828, 0.5382, 0.9162], ["O", 0.011, 0.5208, 0.9639], ["Hf", 0.3296, 0.3201, 0.7082], ["O", 0.2709, 0.999, 0.8378], ["Ca", 0.3986, 0.9262, 0.8716], ["N", 0.3544, 0.6558, 0.963], ["O", 0.1674, 0.3302, 0.9647], ["Hf", 0.5239, 0.7605, 0.8218], ["O", 0.8934, 0.2354, 0.8169], ["O", 0.0886, 0.2956, 0.7763], ["N", 0.3132, 0.6705, 0.6227], ["Hf", 0.6995, 0.1773, 0.6528], ["O", 0.8312, 0.167, 0.6218], ["Ca", 0.4149, 0.4708, 0.8655], ["O", 0.4819, 0.3085, 0.8563], ["Hf", 0.8761, 0.1256, 0.778], ["O", 0.0477, 0.8136, 0.7328], ["Hf", 0.3091, 0.6621, 0.76], ["Hf", 0.7526, 0.8399, 0.8807], ["Ca", 0.979, 0.8405, 0.9351], ["O", 0.793, 0.9651, 0.914], ["O", 0.1976, 0.3089, 0.9031], ["N", 0.1714, 0.8487, 0.962], ["Hf", 0.4379, 0.1709, 0.8227], ["O", 0.0858, 0.5512, 0.6742], ["O", 0.1887, 0.642, 0.725], ["Ca", 0.8158, 0.7936, 0.6554], ["O", 0.3364, 0.1726, 0.9646], ["O", 0.7862, 0.7082, 0.9062], ["Hf", 0.505, 0.3401, 0.6507], ["O", 0.0214, 0.0028, 0.6225], ["O", 0.1778, 0.3542, 0.6236], ["O", 0.5071, 0.4859, 0.6223], ["O", 0.812, 0.6669, 0.9644], ["O", 0.3337, 0.8448, 0.9159], ["Ca", 0.7198, 0.0044, 0.7113], ["Ca", 0.5517, 0.654, 0.7123], ["O", 0.5756, 0.9883, 0.6725], ["Hf", 0.0359, 0.6641, 0.6444], ["O", 0.6184, 0.9208, 0.8662], ["O", 0.1819, 0.1349, 0.7285], ["O", 0.8989, 0.9963, 0.7512], ["O", 0.8244, 0.1634, 0.9625], ["O", 0.6707, 0.8279, 0.6223], ["Ca", 0.0088, 0.1799, 0.6525], ["O", 0.3362, 0.8575, 0.7747], ["Ca", 0.158, 0.125, 0.8701], ["O", 0.1925, 0.3674, 0.8419], ["Ca", 0.1739, 0.7612, 0.8156], ["N", 0.3295, 0.4702, 0.7371], ["O", 0.7357, 0.442, 0.9079], ["Hf", 0.7755, 0.1137, 0.8511], ["N", 0.7645, 0.1704, 0.7501], ["Hf", 0.1932, 0.01, 0.6513], ["O", 0.8257, 0.2549, 0.8825], ["O", 0.9926, 0.4946, 0.62], ["Ca", 0.8319, 0.3485, 0.9382], ["Ca", 0.6009, 0.9758, 0.9293], ["O", 0.6578, 0.3187, 0.6231], ["O", 0.0526, 0.5441, 0.8413], ["Hf", 0.3306, 0.0313, 0.9351], ["Hf", 0.9891, 0.9484, 0.719], ["O", 0.5004, 0.4625, 0.682], ["O", 0.4865, 0.0068, 0.9649], ["N", 0.4232, 0.688, 0.6755], ["O", 0.4932, 0.5299, 0.911], ["Hf", 0.5539, 0.9987, 0.7667], ["O", 0.8657, 0.672, 0.621], ["O", 0.3441, 0.1707, 0.6216], ["O", 0.1652, 0.8478, 0.6196], ["O", 0.9026, 0.0124, 0.8577], ["Hf", 0.2464, 0.5243, 0.6574], ["Hf", 0.6536, 0.2784, 0.7226], ["O", 0.1253, 0.5752, 0.7833], ["O", 0.3385, 0.1811, 0.6744], ["O", 0.6692, 0.368, 0.9637], ["O", 0.6703, 0.9558, 0.7989], ["Hf", 0.6616, 0.5386, 0.9339], ["Ca", 0.3219, 0.0791, 0.7555], ["O", 0.4983, 0.0622, 0.7278], ["O", 0.1702, 0.0113, 0.9091], ["O", 0.5187, 0.0131, 0.6216]]}, "structure_after_r2scan": {"lattice_angstrom": [[9.228, 5.328, 0.0], [-9.228, 5.328, 0.0], [0.0, 0.0, 46.711]], "sites_fractional": [["Si", 0.9977, 0.4947, 0.5854], ["Si", 0.167, 0.8338, 0.5844], ["Si", 0.005, 0.9992, 0.5869], ["Si", 0.1702, 0.3361, 0.588], ["Si", 0.3266, 0.6633, 0.5866], ["Si", 0.3354, 0.1662, 0.586], ["Si", 0.5014, 0.4968, 0.5878], ["Si", 0.6696, 0.8302, 0.5866], ["Si", 0.5034, 0.0012, 0.5864], ["Si", 0.6661, 0.3296, 0.5874], ["Si", 0.8391, 0.665, 0.5864], ["Si", 0.8341, 0.1653, 0.5866], ["C", 0.1634, 0.6649, 0.5722], ["C", 0.3361, 0.9999, 0.573], ["C", 0.1691, 0.1682, 0.5738], ["C", 0.3359, 0.5002, 0.5739], ["C", 0.501, 0.8316, 0.574], ["C", 0.5016, 0.3319, 0.5734], ["C", 0.6692, 0.664, 0.5742], ["C", 0.8358, 0.9985, 0.5741], ["C", 0.6686, 0.1664, 0.5731], ["C", 0.8311, 0.4955, 0.5731], ["C", 0.0009, 0.8334, 0.5721], ["C", 0.0016, 0.3303, 0.5733], ["Si", 0.1659, 0.6661, 0.5323], ["Si", 0.334, 0.0001, 0.5326], ["Si", 0.167, 0.1673, 0.5331], ["Si", 0.3337, 0.4997, 0.5332], ["Si", 0.5, 0.8328, 0.5331], ["Si", 0.5004, 0.3332, 0.5329], ["Si", 0.6669, 0.6659, 0.5332], ["Si", 0.8339, 0.9996, 0.5331], ["Si", 0.6671, 0.167, 0.5328], ["Si", 0.8323, 0.4988, 0.5328], ["Si", 0.9997, 0.8333, 0.5323], ["Si", 0.0004, 0.3326, 0.5329], ["C", 0.1667, 0.5, 0.5194], ["C", 0.3333, 0.8333, 0.5194], ["C", 0.1667, 1.0, 0.5194], ["C", 0.3333, 0.3333, 0.5194], ["C", 0.5, 0.6667, 0.5194], ["C", 0.5, 0.1667, 0.5194], ["C", 0.6667, 0.5, 0.5194], ["C", 0.8333, 0.8333, 0.5194], ["C", 0.6667, 1.0, 0.5194], ["C", 0.8333, 0.3333, 0.5194], ["C", 0.0, 0.6667, 0.5194], ["C", 0.0, 0.1667, 0.5194], ["Si", 0.1667, 0.5, 0.4789], ["Si", 0.3333, 0.8333, 0.4789], ["Si", 0.1667, 1.0, 0.4789], ["Si", 0.3333, 0.3333, 0.4789], ["Si", 0.5, 0.6667, 0.4789], ["Si", 0.5, 0.1667, 0.4789], ["Si", 0.6667, 0.5, 0.4789], ["Si", 0.8333, 0.8333, 0.4789], ["Si", 0.6667, 1.0, 0.4789], ["Si", 0.8333, 0.3333, 0.4789], ["Si", 0.0, 0.6667, 0.4789], ["Si", 0.0, 0.1667, 0.4789], ["C", 0.1667, 0.6667, 0.4654], ["C", 0.3333, 0.0, 0.4654], ["C", 0.1667, 0.1667, 0.4654], ["C", 0.3333, 0.5, 0.4654], ["C", 0.5, 0.8333, 0.4654], ["C", 0.5, 0.3333, 0.4654], ["C", 0.6667, 0.6667, 0.4654], ["C", 0.8333, 0.0, 0.4654], ["C", 0.6667, 0.1667, 0.4654], ["C", 0.8333, 0.5, 0.4654], ["C", 0.0, 0.8333, 0.4654], ["C", 0.0, 0.3333, 0.4654], ["Si", 0.1667, 0.6667, 0.425], ["Si", 0.3333, 0.0, 0.425], ["Si", 0.1667, 0.1667, 0.425], ["Si", 0.3333, 0.5, 0.425], ["Si", 0.5, 0.8333, 0.425], ["Si", 0.5, 0.3333, 0.425], ["Si", 0.6667, 0.6667, 0.425], ["Si", 0.8333, 0.0, 0.425], ["Si", 0.6667, 0.1667, 0.425], ["Si", 0.8333, 0.5, 0.425], ["Si", 0.0, 0.8333, 0.425], ["Si", 0.0, 0.3333, 0.425], ["C", 1.0, 0.5, 0.4116], ["C", 0.1667, 0.8333, 0.4116], ["C", 0.0, 0.0, 0.4116], ["C", 0.1667, 0.3333, 0.4116], ["C", 0.3333, 0.6667, 0.4116], ["C", 0.3333, 0.1667, 0.4116], ["C", 0.5, 0.5, 0.4116], ["C", 0.6667, 0.8333, 0.4116], ["C", 0.5, 1.0, 0.4116], ["C", 0.6667, 0.3333, 0.4116], ["C", 0.8333, 0.6667, 0.4116], ["C", 0.8333, 0.1667, 0.4116], ["Si", 1.0, 0.5, 0.3711], ["Si", 0.1667, 0.8333, 0.3711], ["Si", 0.0, 0.0, 0.3711], ["Si", 0.1667, 0.3333, 0.3711], ["Si", 0.3333, 0.6667, 0.3711], ["Si", 0.3333, 0.1667, 0.3711], ["Si", 0.5, 0.5, 0.3711], ["Si", 0.6667, 0.8333, 0.3711], ["Si", 0.5, 1.0, 0.3711], ["Si", 0.6667, 0.3333, 0.3711], ["Si", 0.8333, 0.6667, 0.3711], ["Si", 0.8333, 0.1667, 0.3711], ["C", 0.1667, 0.6667, 0.3576], ["C", 0.3333, 0.0, 0.3576], ["C", 0.1667, 0.1667, 0.3576], ["C", 0.3333, 0.5, 0.3576], ["C", 0.5, 0.8333, 0.3576], ["C", 0.5, 0.3333, 0.3576], ["C", 0.6667, 0.6667, 0.3576], ["C", 0.8333, 0.0, 0.3576], ["C", 0.6667, 0.1667, 0.3576], ["C", 0.8333, 0.5, 0.3576], ["C", 0.0, 0.8333, 0.3576], ["C", 0.0, 0.3333, 0.3576], ["H", 0.1667, 0.6667, 0.3347], ["H", 0.3333, 0.0, 0.3347], ["H", 0.1667, 0.1667, 0.3347], ["H", 0.3333, 0.5, 0.3347], ["H", 0.5, 0.8333, 0.3347], ["H", 0.5, 0.3333, 0.3347], ["H", 0.6667, 0.6667, 0.3347], ["H", 0.8333, 0.0, 0.3347], ["H", 0.6667, 0.1667, 0.3347], ["H", 0.8333, 0.5, 0.3347], ["H", 0.0, 0.8333, 0.3347], ["H", 0.0, 0.3333, 0.3347], ["Si", 0.0003, 0.5035, 0.9992], ["Si", 0.1662, 0.8376, 0.9986], ["Si", 0.0003, 0.9999, 0.0008], ["Si", 0.1643, 0.3314, 0.0002], ["Si", 0.3366, 0.6636, 0.9992], ["Si", 0.332, 0.1678, 0.9995], ["Si", 0.4936, 0.4961, 0.0001], ["Si", 0.6659, 0.8347, 0.0078], ["Si", 0.496, 0.0049, 0.9994], ["Si", 0.664, 0.3402, 0.9988], ["Si", 0.8312, 0.6676, 0.9998], ["Si", 0.8291, 0.1673, 0.9983], ["C", 0.1691, 0.6689, 0.0125], ["C", 0.3311, 0.0017, 0.0138], ["C", 0.1656, 0.167, 0.0138], ["C", 0.331, 0.4978, 0.014], ["C", 0.4991, 0.8362, 0.0131], ["C", 0.4981, 0.3344, 0.0136], ["C", 0.6628, 0.6651, 0.0134], ["C", 0.8326, 0.0027, 0.0137], ["C", 0.6651, 0.1707, 0.0122], ["C", 0.8332, 0.5026, 0.0131], ["C", 0.9973, 0.8321, 0.0135], ["C", 0.9972, 0.3334, 0.0124], ["Si", 0.1669, 0.6668, 0.0531], ["Si", 0.3327, 0.0005, 0.0536], ["Si", 0.1672, 0.1666, 0.0538], ["Si", 0.3322, 0.4988, 0.0539], ["Si", 0.4991, 0.8339, 0.0544], ["Si", 0.4992, 0.3328, 0.0537], ["Si", 0.666, 0.6655, 0.0546], ["Si", 0.8337, 0.0013, 0.0546], ["Si", 0.6664, 0.1683, 0.0531], ["Si", 0.8339, 0.5005, 0.0535], ["Si", 0.0002, 0.8326, 0.0536], ["Si", 0.9992, 0.3335, 0.0532], ["C", 0.1667, 0.5, 0.0673], ["C", 0.3333, 0.8333, 0.0673], ["C", 0.1667, 1.0, 0.0673], ["C", 0.3333, 0.3333, 0.0673], ["C", 0.5, 0.6667, 0.0673], ["C", 0.5, 0.1667, 0.0673], ["C", 0.6667, 0.5, 0.0673], ["C", 0.8333, 0.8333, 0.0673], ["C", 0.6667, 1.0, 0.0673], ["C", 0.8333, 0.3333, 0.0673], ["C", 0.0, 0.6667, 0.0673], ["C", 0.0, 0.1667, 0.0673], ["Si", 0.1667, 0.5, 0.1078], ["Si", 0.3333, 0.8333, 0.1078], ["Si", 0.1667, 1.0, 0.1078], ["Si", 0.3333, 0.3333, 0.1078], ["Si", 0.5, 0.6667, 0.1078], ["Si", 0.5, 0.1667, 0.1078], ["Si", 0.6667, 0.5, 0.1078], ["Si", 0.8333, 0.8333, 0.1078], ["Si", 0.6667, 1.0, 0.1078], ["Si", 0.8333, 0.3333, 0.1078], ["Si", 0.0, 0.6667, 0.1078], ["Si", 0.0, 0.1667, 0.1078], ["C", 0.1667, 0.6667, 0.1213], ["C", 0.3333, 0.0, 0.1213], ["C", 0.1667, 0.1667, 0.1213], ["C", 0.3333, 0.5, 0.1213], ["C", 0.5, 0.8333, 0.1213], ["C", 0.5, 0.3333, 0.1213], ["C", 0.6667, 0.6667, 0.1213], ["C", 0.8333, 0.0, 0.1213], ["C", 0.6667, 0.1667, 0.1213], ["C", 0.8333, 0.5, 0.1213], ["C", 0.0, 0.8333, 0.1213], ["C", 0.0, 0.3333, 0.1213], ["Si", 0.1667, 0.6667, 0.1617], ["Si", 0.3333, 0.0, 0.1617], ["Si", 0.1667, 0.1667, 0.1617], ["Si", 0.3333, 0.5, 0.1617], ["Si", 0.5, 0.8333, 0.1617], ["Si", 0.5, 0.3333, 0.1617], ["Si", 0.6667, 0.6667, 0.1617], ["Si", 0.8333, 0.0, 0.1617], ["Si", 0.6667, 0.1667, 0.1617], ["Si", 0.8333, 0.5, 0.1617], ["Si", 0.0, 0.8333, 0.1617], ["Si", 0.0, 0.3333, 0.1617], ["C", 1.0, 0.5, 0.1751], ["C", 0.1667, 0.8333, 0.1751], ["C", 0.0, 0.0, 0.1751], ["C", 0.1667, 0.3333, 0.1751], ["C", 0.3333, 0.6667, 0.1751], ["C", 0.3333, 0.1667, 0.1751], ["C", 0.5, 0.5, 0.1751], ["C", 0.6667, 0.8333, 0.1751], ["C", 0.5, 1.0, 0.1751], ["C", 0.6667, 0.3333, 0.1751], ["C", 0.8333, 0.6667, 0.1751], ["C", 0.8333, 0.1667, 0.1751], ["Si", 1.0, 0.5, 0.2156], ["Si", 0.1667, 0.8333, 0.2156], ["Si", 0.0, 0.0, 0.2156], ["Si", 0.1667, 0.3333, 0.2156], ["Si", 0.3333, 0.6667, 0.2156], ["Si", 0.3333, 0.1667, 0.2156], ["Si", 0.5, 0.5, 0.2156], ["Si", 0.6667, 0.8333, 0.2156], ["Si", 0.5, 1.0, 0.2156], ["Si", 0.6667, 0.3333, 0.2156], ["Si", 0.8333, 0.6667, 0.2156], ["Si", 0.8333, 0.1667, 0.2156], ["C", 0.1667, 0.6667, 0.2291], ["C", 0.3333, 0.0, 0.2291], ["C", 0.1667, 0.1667, 0.2291], ["C", 0.3333, 0.5, 0.2291], ["C", 0.5, 0.8333, 0.2291], ["C", 0.5, 0.3333, 0.2291], ["C", 0.6667, 0.6667, 0.2291], ["C", 0.8333, 0.0, 0.2291], ["C", 0.6667, 0.1667, 0.2291], ["C", 0.8333, 0.5, 0.2291], ["C", 0.0, 0.8333, 0.2291], ["C", 0.0, 0.3333, 0.2291], ["H", 0.1667, 0.6667, 0.252], ["H", 0.3333, 0.0, 0.252], ["H", 0.1667, 0.1667, 0.252], ["H", 0.3333, 0.5, 0.252], ["H", 0.5, 0.8333, 0.252], ["H", 0.5, 0.3333, 0.252], ["H", 0.6667, 0.6667, 0.252], ["H", 0.8333, 0.0, 0.252], ["H", 0.6667, 0.1667, 0.252], ["H", 0.8333, 0.5, 0.252], ["H", 0.0, 0.8333, 0.252], ["H", 0.0, 0.3333, 0.252], ["O", 0.8444, 0.4359, 0.7242], ["Hf", 0.3117, 0.4647, 0.9354], ["O", 0.4909, 0.4942, 0.9648], ["O", 0.1703, 0.3315, 0.6833], ["O", 0.5014, 0.1141, 0.7876], ["Hf", 0.6193, 0.2659, 0.8811], ["O", 0.7689, 0.8203, 0.7016], ["O", 0.9917, 0.998, 0.9669], ["O", 0.6205, 0.2706, 0.6792], ["Hf", 0.2946, 0.3594, 0.7754], ["O", 0.5887, 0.1272, 0.8451], ["O", 0.8939, 0.645, 0.6756], ["Hf", 0.4936, 0.813, 0.6418], ["O", 0.1795, 0.8374, 0.6731], ["Ca", 0.071, 0.4073, 0.8796], ["N", 0.5083, 0.1186, 0.9078], ["N", 0.3805, 0.5565, 0.7944], ["Ca", 0.026, 0.352, 0.7183], ["Ca", 0.0034, 0.1447, 0.9353], ["O", 0.0229, 0.9878, 0.6757], ["O", 0.3678, 0.7567, 0.8365], ["O", 0.3156, 0.2034, 0.7945], ["Hf", 0.9937, 0.624, 0.71], ["O", 0.8402, 0.1893, 0.6818], ["Ca", 0.356, 0.8345, 0.7007], ["O", 0.6007, 0.6772, 0.8494], ["O", 0.4956, 0.7961, 0.7394], ["Hf", 0.2013, 0.6837, 0.9443], ["O", 0.4833, 0.299, 0.7352], ["Hf", 0.0793, 0.4039, 0.8152], ["O", 0.1813, 0.5329, 0.916], ["O", 0.0041, 0.5117, 0.9639], ["Hf", 0.3169, 0.3031, 0.7076], ["O", 0.2608, 0.9767, 0.8391], ["Ca", 0.3949, 0.9119, 0.8721], ["N", 0.3516, 0.656, 0.9629], ["O", 0.168, 0.3288, 0.9651], ["Hf", 0.5153, 0.7356, 0.8187], ["O", 0.8808, 0.2143, 0.8179], ["O", 0.0763, 0.2734, 0.7773], ["N", 0.308, 0.664, 0.6228], ["Hf", 0.6902, 0.165, 0.6526], ["O", 0.8273, 0.1625, 0.6218], ["Ca", 0.4105, 0.4614, 0.8661], ["O", 0.4685, 0.2916, 0.8565], ["Hf", 0.8591, 0.1105, 0.7777], ["O", 0.0239, 0.7928, 0.7337], ["Hf", 0.2931, 0.6376, 0.7592], ["Hf", 0.7448, 0.8284, 0.8831], ["Ca", 0.9727, 0.8397, 0.9356], ["O", 0.7938, 0.9453, 0.918], ["O", 0.1991, 0.3054, 0.9041], ["N", 0.1675, 0.8437, 0.9622], ["Hf", 0.4229, 0.1487, 0.8234], ["O", 0.0786, 0.5423, 0.6743], ["O", 0.172, 0.6261, 0.7253], ["Ca", 0.8028, 0.778, 0.6553], ["O", 0.3354, 0.169, 0.9649], ["O", 0.7881, 0.6962, 0.9062], ["Hf", 0.4975, 0.3297, 0.6504], ["O", 0.0187, 0.9994, 0.6221], ["O", 0.173, 0.3459, 0.6232], ["O", 0.5043, 0.482, 0.6228], ["O", 0.8089, 0.6646, 0.9648], ["O", 0.3233, 0.8376, 0.9162], ["Ca", 0.7111, 0.9908, 0.7112], ["Ca", 0.5409, 0.6378, 0.7122], ["O", 0.5674, 0.9751, 0.6729], ["Hf", 0.0294, 0.6567, 0.6445], ["O", 0.6142, 0.9168, 0.8744], ["O", 0.1723, 0.1178, 0.7284], ["O", 0.8881, 0.9945, 0.7484], ["O", 0.8248, 0.16, 0.9633], ["O", 0.6675, 0.8234, 0.6225], ["Ca", 0.0012, 0.1696, 0.6516], ["O", 0.3233, 0.8321, 0.7757], ["Ca", 0.1547, 0.1188, 0.8707], ["O", 0.1829, 0.3474, 0.8435], ["Ca", 0.1684, 0.739, 0.8167], ["N", 0.3119, 0.4517, 0.7366], ["O", 0.7234, 0.4282, 0.9082], ["Hf", 0.7638, 0.0985, 0.8531], ["N", 0.7464, 0.1572, 0.7505], ["Hf", 0.184, 0.0012, 0.6507], ["O", 0.8193, 0.2452, 0.8832], ["O", 0.9921, 0.4898, 0.6201], ["Ca", 0.8199, 0.3354, 0.9383], ["Ca", 0.5913, 0.9573, 0.9294], ["O", 0.654, 0.3131, 0.6234], ["O", 0.0483, 0.5246, 0.8418], ["Hf", 0.3256, 0.0252, 0.9357], ["Hf", 0.9766, 0.9331, 0.7181], ["O", 0.4934, 0.4473, 0.6829], ["O", 0.4862, 0.0032, 0.965], ["N", 0.4154, 0.6747, 0.6751], ["O", 0.4942, 0.5321, 0.9111], ["Hf", 0.5363, 0.9766, 0.766], ["O", 0.8627, 0.6675, 0.6211], ["O", 0.3395, 0.164, 0.6215], ["O", 0.1622, 0.8408, 0.6197], ["O", 0.8919, 0.9992, 0.8599], ["Hf", 0.2374, 0.5131, 0.6564], ["Hf", 0.6366, 0.2599, 0.723], ["O", 0.1162, 0.5528, 0.7843], ["O", 0.3278, 0.1701, 0.674], ["O", 0.6669, 0.366, 0.9642], ["O", 0.6593, 0.9331, 0.7967], ["Hf", 0.6594, 0.5325, 0.9345], ["Ca", 0.3047, 0.0569, 0.7562], ["O", 0.4803, 0.0426, 0.7281], ["O", 0.1655, 0.0112, 0.9104], ["O", 0.5159, 0.0063, 0.6219]]}, "definitions": "The barrier for holes is the channel's valence edge less the insulator's, and that for electrons is the insulator's conduction edge less the channel's. By our own rule, the glass's valence edge passes over one filled level for every 20 anions, which in oxides usually puts it 0.2 to 0.7 eV under the highest, and with nitrogen can put it further. Its conduction edge passes over up to as many empty levels that are spread over fewer than ten atoms.", "run_times": ["r²SCAN and HSE06 on the channel's crystal (8 atoms): 8 s on 16 vCPUs (Intel Xeon).", "melt, quench and vibrations of the glass with PET-MAD, 6 runs (101 atoms): 1,464 to 1,918 s each on 4 vCPUs (AMD EPYC).", "r²SCAN relaxation of the glass in the DFT code, 6 runs (101 atoms): 268 to 666 s each on 16 vCPUs (Intel Xeon).", "levels of the glass in the DFT code, once with HSE06 and twice with dielectric-dependent PBE0, 6 runs (101 atoms): 669 to 1,122 s each on 16 vCPUs (Intel Xeon).", "melt and quench of the insulator on the channel with PET-MAD, 10 runs (280 atoms): 559 to 4,342 s each on 16 vCPUs (AMD EPYC, Intel Xeon).", "r²SCAN relaxation of the stack in the DFT code, 10 runs (376 atoms): 267 to 807 s each on 16 vCPUs (Intel Xeon)."]}